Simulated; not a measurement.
{"material": "CrB on c-BN(110)", "family": "contacts to nitride semiconductors", "design": {"semiconductor": "c-BN", "face": "(110)", "contact": "CrB"}, "name": "CrB on c-BN(110)", "semiconductor": "c-BN", "semiconductor_face": "(110)", "contact": "CrB", "contact_structure": "relaxed from COD 9008948", "contact_space_group": "Cmcm", "spin": "none, so any magnetic order is left out", "terminating_element": null, "segregated_element": null, "method": "Periodic cells of alternating semiconductor and contact, each with two interfaces and its own orientation of the contact, which takes the strain. The learned potential PET-MAD chose each cell's endings and arrangement. Our DFT code then relaxed all but the semiconductor's middle in r²SCAN (PAW, 480 eV). A barrier joins r²SCAN's Fermi level to the bulk's HSE06 band edges through the electrostatic potential in that middle, with spin–orbit coupling in the valence edge. It and the interface energy are means of the cell's two interfaces. The interface energy is against the bulk semiconductor and the strained contact, whose strain energy is the learned potential's, at the chemical potentials given, which are in the middle of any range that is left free, and against the pure element for any added atoms. That with no reservoir has each cell at the potentials that favour it least, of those that the two crystals allow. A relaxation has settled once its forces are under 0.12 eV/Å and the next step promises under 0.03 eV, or once they are under 0.35 eV/Å and two steps have gained under 0.03 eV.", "check_against_measurements": {"summary": "This method failed its comparison with measurements on such contacts. Against published electron barriers of 13 contacts on GaN and AlN, it was 1.16 eV off (root mean square), though studies of n-type and p-type layers differ by more than that among themselves. Within one study, the difference between two contacts was 1.00 eV off, which is worse than the 0.42 eV of predicting none. AlGaN₂, BN, most compounds and interface energies are unchecked. That comparison came before the search was made to favour stoichiometric faces, and a rerun of most of its cases was still worse than predicting none. The calculated gaps of GaN and AlN are 3.15 and 5.61 eV, against a measured 3.43 (Liu et al., MRS Proceedings) and 6.02 (Physical Review B 82, 075208, 2010). So these values are this method's, and aren't known to be a real contact's.", "properties": {}}, "notes": ["with one cell, the barrier is that of the arrangement found, and another search could give a different one", "every interface is clean and at 0 K; the search lets the outer 3 to 4 Å of each crystal mix, which for a reactive metal can take up most or all of the contact, as that may be only 11 Å thick", "the search is short and can miss the lowest arrangement, and the barriers have no image lowering or band bending", "the k-mesh is shifted to leave out the zone's centre, so states at a band's very edge aren't sampled; a negative barrier means that the Fermi level lies in the band, and its size is rough", "VASP supplied the band edges' small steps from the k-mesh to the true extrema, and the spin–orbit shift", "in choosing the cells, any more or less N than a stoichiometric face has was priced at whichever end of the semiconductor's range of chemical potentials favours it least"], "electron_barrier_eV": 3.01, "hole_barrier_eV": 2.77, "hse06_band_gap_eV": 5.78, "interface_energy_J_per_m2": 4.99, "interface_energy_with_no_reservoir_J_per_m2": 5.58, "values_are": "means over the cells", "cells_without_a_result": 0, "barrier_standard_error_eV": 0.27, "barrier_standard_error_is": "from the 0.27 eV by which such a contact's cells usually scatter", "chemical_potentials_against_the_elements_eV": {"B": -0.54, "N": -2.1, "Cr": -0.54}, "cells": [{"contact_face": "(110)", "contact_strains_percent": [1.7, 0.3], "area_angstrom2": 36.9, "formula": "B88Cr29N64", "electron_barrier_eV": 3.01, "hole_barrier_eV": 2.77, "interface_energy_J_per_m2": 4.99, "rough_electron_barriers_at_the_semiconductors_upper_and_lower_faces_from_the_field_in_its_middle_eV": [2.78, 3.24], "k_mesh": [6, 4, 1], "largest_force_eV_per_angstrom": 0.241, "relaxation_settled": true, "thickest_mixed_layer_angstrom": 0.0, "contact_atoms": 53, "contact_atoms_over_3.6_angstrom_from_the_semiconductors": 30, "structure_from_the_learned_potential": {"lattice_angstrom": [[5.11, 0.0, 0.0], [0.0, 7.227, 0.0], [-1.992, -1.696, 33.515]], "species": ["Cr", "Cr", "Cr", "B", "B", "B", "B", "B", "B", "Cr", "Cr", "Cr", "Cr", "Cr", "Cr", "N", "N", "B", "B", "N", "N", "B", "B", "B", "B", "N", "N", "N", "B", "N", "B", "N", "N", "B", "B", "N", "B", "B", "N", "B", "B", "B", "B", "N", "N", "N", "N", "B", "B", "B", "N", "N", "N", "N", "B", "N", "N", "N", "N", "B", "B", "B", "B", "N", "N", "N", "N", "B", "B", "B", "B", "N", "N", "N", "N", "B", "B", "B", "B", "N", "N", "N", "N", "B", "B", "B", "B", "N", "N", "N", "N", "B", "B", "B", "B", "N", "N", "N", "N", "B", "B", "B", "B", "N", "N", "B", "B", "N", "B", "B", "N", "B", "B", "N", "N", "N", "B", "N", "B", "B", "B", "N", "B", "B", "N", "N", "N", "N", "N", "B", "B", "B", "N", "B", "N", "B", "N", "B", "B", "B", "N", "N", "N", "Cr", "Cr", "Cr", "Cr", "Cr", "B", "B", "B", "B", "B", "B", "Cr", "Cr", "Cr", "Cr", "Cr", "Cr", "B", "B", "B", "B", "B", "B", "Cr", "Cr", "Cr", "Cr", "Cr", "Cr", "B", "B", "B", "B", "B", "B", "Cr", "Cr", "Cr"], "cartesian_positions_angstrom": [[2.41, 0.078, -13.767], [4.14, 4.882, -13.766], [0.715, 2.482, -13.739], [0.744, 6.088, -13.031], [4.092, 1.252, -12.947], [2.454, 3.703, -12.943], [0.818, 4.344, -12.675], [4.175, 6.737, -12.643], [2.498, 1.959, -12.613], [0.8, 0.693, -11.934], [4.243, 3.044, -11.782], [2.48, 5.53, -11.656], [5.027, 5.508, -11.245], [3.021, 0.546, -11.154], [1.448, 3.077, -11.142], [2.579, 6.306, -9.597], [0.022, 2.684, -9.588], [3.826, 1.878, -9.544], [1.294, 5.474, -9.508], [0.007, 6.266, -9.492], [2.526, 2.67, -9.468], [3.83, 5.472, -9.464], [1.282, 1.835, -9.444], [0.004, 3.617, -8.32], [2.568, 0.004, -8.306], [1.274, 0.854, -8.297], [1.286, 4.506, -8.292], [3.825, 4.49, -8.297], [5.105, -0.011, -8.297], [3.845, 0.891, -8.291], [2.55, 3.61, -8.271], [-0.001, 2.697, -7.032], [2.553, 6.32, -7.031], [1.277, 5.416, -7.009], [3.836, 1.804, -7.002], [-0.0, 6.313, -7.014], [1.278, 1.799, -6.995], [3.833, 5.413, -7.007], [2.558, 2.697, -6.998], [-0.002, 3.6, -5.745], [2.56, -0.003, -5.74], [2.555, 3.605, -5.733], [-0.004, -0.006, -5.737], [3.832, 0.898, -5.742], [1.275, 4.504, -5.745], [3.83, 4.511, -5.736], [1.277, 0.89, -5.735], [1.276, 5.415, -4.464], [3.833, 5.416, -4.453], [3.835, 1.8, -4.46], [2.554, 6.317, -4.472], [0.001, 2.704, -4.468], [2.554, 2.702, -4.47], [-0.002, 6.318, -4.467], [1.277, 1.799, -4.456], [3.832, 4.517, -3.194], [3.832, 0.903, -3.194], [1.278, 4.517, -3.194], [1.278, 0.903, -3.194], [0.0, 0.0, -3.194], [0.0, 3.613, -3.194], [2.555, 0.0, -3.194], [2.555, 3.613, -3.194], [0.0, 6.323, -1.916], [0.0, 2.71, -1.916], [2.555, 6.323, -1.916], [2.555, 2.71, -1.916], [1.278, 1.807, -1.916], [1.278, 5.42, -1.916], [3.832, 1.807, -1.916], [3.832, 5.42, -1.916], [1.278, 0.903, -0.639], [1.278, 4.517, -0.639], [3.832, 0.903, -0.639], [3.832, 4.517, -0.639], [2.555, 3.613, -0.639], [2.555, 7.227, -0.639], [5.11, 3.613, -0.639], [5.11, 7.227, -0.639], [2.555, 2.71, 0.639], [2.555, 6.323, 0.639], [0.0, 2.71, 0.639], [0.0, 6.323, 0.639], [3.832, 5.42, 0.639], [3.832, 1.807, 0.639], [1.278, 5.42, 0.639], [1.278, 1.807, 0.639], [3.832, 4.517, 1.916], [3.832, 0.903, 1.916], [1.278, 4.517, 1.916], [1.278, 0.903, 1.916], [0.0, 0.0, 1.916], [0.0, 3.613, 1.916], [2.555, 0.0, 1.916], [2.555, 3.613, 1.916], [0.0, 6.323, 3.194], [0.0, 2.71, 3.194], [2.555, 6.323, 3.194], [2.555, 2.71, 3.194], [1.278, 1.807, 3.194], [1.278, 5.42, 3.194], [3.832, 1.807, 3.194], [3.832, 5.42, 3.194], [1.278, 0.899, 4.465], [3.834, 4.506, 4.467], [2.556, -0.003, 4.462], [5.111, 3.601, 4.463], [3.836, 0.893, 4.465], [5.115, -0.005, 4.459], [2.56, 3.6, 4.462], [1.28, 4.502, 4.47], [1.28, 1.795, 5.733], [3.835, 5.41, 5.736], [5.114, 6.312, 5.739], [2.557, 6.314, 5.739], [2.557, 2.696, 5.745], [1.284, 5.408, 5.733], [5.112, 2.699, 5.755], [3.836, 1.792, 5.742], [2.557, -0.008, 6.997], [5.114, 3.607, 7.006], [1.279, 0.9, 7.006], [5.119, -0.01, 7.004], [2.568, 3.593, 7.015], [1.283, 4.491, 7.018], [3.841, 4.497, 7.029], [3.842, 0.89, 7.038], [2.561, 6.276, 8.27], [5.114, 6.301, 8.282], [3.832, 5.415, 8.282], [1.295, 1.796, 8.294], [1.275, 5.395, 8.299], [2.564, 2.689, 8.317], [3.84, 1.795, 8.318], [5.11, 2.698, 8.359], [5.105, 3.796, 9.42], [1.327, 0.845, 9.484], [2.546, 7.189, 9.481], [0.073, 0.014, 9.537], [2.511, 3.626, 9.571], [1.254, 4.511, 9.615], [3.855, 0.839, 9.63], [3.822, 4.508, 9.656], [3.875, 6.262, 11.0], [2.4, 1.561, 11.034], [1.301, 6.184, 11.503], [3.106, 3.815, 11.675], [4.709, 1.401, 11.713], [1.295, 2.653, 12.37], [4.754, 5.009, 12.42], [2.972, 0.18, 12.48], [4.833, 3.294, 12.702], [1.378, 0.859, 12.746], [3.066, 5.65, 12.794], [1.392, 4.461, 13.52], [4.778, 6.883, 13.545], [3.107, 2.057, 13.578], [0.483, 2.027, 14.351], [2.172, 6.845, 14.359], [3.903, 4.419, 14.357], [3.865, 0.797, 15.132], [0.458, 5.617, 15.112], [2.163, 3.207, 15.121], [3.938, 6.268, 15.471], [0.536, 3.861, 15.467], [2.233, 1.456, 15.48], [2.2, 5.04, 16.253], [3.912, 2.637, 16.271], [0.497, 0.229, 16.263], [1.316, 2.61, 17.044], [3.014, 0.196, 17.047], [4.721, 5.016, 17.036], [4.687, 1.376, 17.834], [1.275, 6.199, 17.828], [2.985, 3.791, 17.828], [4.758, 6.852, 18.184], [1.354, 4.445, 18.185], [3.058, 2.034, 18.186], [3.019, 5.638, 18.941], [4.758, 3.215, 18.941], [1.327, 0.819, 18.971]]}, "structure_relaxed_in_r2scan": {"lattice_angstrom": [[5.11, 0.0, 0.0], [0.0, 7.227, 0.0], [-2.06, -1.734, 33.505]], "species": ["Cr", "Cr", "Cr", "B", "B", "B", "B", "B", "B", "Cr", "Cr", "Cr", "Cr", "Cr", "Cr", "N", "N", "B", "B", "N", "N", "B", "B", "B", "B", "N", "N", "N", "B", "N", "B", "N", "N", "B", "B", "N", "B", "B", "N", "B", "B", "B", "B", "N", "N", "N", "N", "B", "B", "B", "N", "N", "N", "N", "B", "N", "N", "N", "N", "B", "B", "B", "B", "N", "N", "N", "N", "B", "B", "B", "B", "N", "N", "N", "N", "B", "B", "B", "B", "N", "N", "N", "N", "B", "B", "B", "B", "N", "N", "N", "N", "B", "B", "B", "B", "N", "N", "N", "N", "B", "B", "B", "B", "N", "N", "B", "B", "N", "B", "B", "N", "B", "B", "N", "N", "N", "B", "N", "B", "B", "B", "N", "B", "B", "N", "N", "N", "N", "N", "B", "B", "B", "N", "B", "N", "B", "N", "B", "B", "B", "N", "N", "N", "Cr", "Cr", "Cr", "Cr", "Cr", "B", "B", "B", "B", "B", "B", "Cr", "Cr", "Cr", "Cr", "Cr", "Cr", "B", "B", "B", "B", "B", "B", "Cr", "Cr", "Cr", "Cr", "Cr", "Cr", "B", "B", "B", "B", "B", "B", "Cr", "Cr", "Cr"], "cartesian_positions_angstrom": [[2.48, 0.087, -13.753], [4.184, 4.91, -13.76], [0.787, 2.491, -13.742], [0.79, 6.115, -13.019], [4.17, 1.282, -12.946], [2.528, 3.728, -12.91], [0.874, 4.362, -12.68], [4.255, 6.766, -12.653], [2.584, 1.983, -12.612], [0.875, 0.737, -11.933], [4.349, 3.084, -11.79], [2.491, 5.582, -11.672], [5.033, 5.499, -11.268], [3.1, 0.552, -11.205], [1.515, 3.042, -11.173], [2.58, 6.326, -9.598], [0.011, 2.692, -9.592], [3.814, 1.873, -9.568], [1.294, 5.506, -9.514], [0.0, 6.278, -9.503], [2.527, 2.698, -9.473], [3.818, 5.495, -9.471], [1.284, 1.831, -9.472], [0.002, 3.634, -8.349], [2.567, 0.026, -8.31], [1.275, 0.875, -8.299], [1.284, 4.528, -8.306], [3.824, 4.508, -8.306], [5.099, 0.013, -8.305], [3.836, 0.912, -8.292], [2.543, 3.63, -8.293], [0.004, 2.723, -7.037], [2.558, 6.335, -7.026], [1.275, 5.439, -7.022], [3.835, 1.824, -7.022], [-0.004, 6.335, -7.011], [1.279, 1.822, -7.018], [3.835, 5.431, -7.018], [2.554, 2.721, -7.003], [-0.0, 3.622, -5.753], [2.559, 0.013, -5.745], [2.556, 3.624, -5.741], [0.001, 0.01, -5.741], [3.836, 0.915, -5.744], [1.276, 4.527, -5.75], [3.834, 4.528, -5.746], [1.279, 0.915, -5.748], [1.278, 5.424, -4.469], [3.833, 5.426, -4.466], [3.831, 1.814, -4.467], [2.555, 6.327, -4.473], [0.002, 2.714, -4.474], [2.554, 2.718, -4.468], [0.001, 6.326, -4.469], [1.279, 1.812, -4.465], [3.832, 4.517, -3.194], [3.832, 0.903, -3.194], [1.278, 4.517, -3.194], [1.278, 0.903, -3.194], [0.0, 0.0, -3.194], [0.0, 3.613, -3.194], [2.555, 0.0, -3.194], [2.555, 3.613, -3.194], [0.0, 6.323, -1.916], [0.0, 2.71, -1.916], [2.555, 6.323, -1.916], [2.555, 2.71, -1.916], [1.278, 1.807, -1.916], [1.278, 5.42, -1.916], [3.832, 1.807, -1.916], [3.832, 5.42, -1.916], [1.278, 0.903, -0.639], [1.278, 4.517, -0.639], [3.832, 0.903, -0.639], [3.832, 4.517, -0.639], [2.555, 3.613, -0.639], [2.555, 7.227, -0.639], [5.11, 3.613, -0.639], [5.11, 7.227, -0.639], [2.555, 2.71, 0.639], [2.555, 6.323, 0.639], [0.0, 2.71, 0.639], [0.0, 6.323, 0.639], [3.832, 5.42, 0.639], [3.832, 1.807, 0.639], [1.278, 5.42, 0.639], [1.278, 1.807, 0.639], [3.832, 4.517, 1.916], [3.832, 0.903, 1.916], [1.278, 4.517, 1.916], [1.278, 0.903, 1.916], [0.0, 0.0, 1.916], [0.0, 3.613, 1.916], [2.555, 0.0, 1.916], [2.555, 3.613, 1.916], [0.0, 6.323, 3.194], [0.0, 2.71, 3.194], [2.555, 6.323, 3.194], [2.555, 2.71, 3.194], [1.278, 1.807, 3.194], [1.278, 5.42, 3.194], [3.832, 1.807, 3.194], [3.832, 5.42, 3.194], [1.278, 0.904, 4.465], [3.835, 4.516, 4.47], [2.556, 0.0, 4.466], [5.112, 3.613, 4.47], [3.836, 0.901, 4.47], [5.113, -0.004, 4.472], [2.556, 3.614, 4.469], [1.279, 4.518, 4.472], [1.278, 1.803, 5.74], [3.832, 5.417, 5.747], [5.109, 6.318, 5.749], [2.558, 6.326, 5.745], [2.556, 2.708, 5.747], [1.28, 5.419, 5.747], [5.111, 2.708, 5.756], [3.833, 1.805, 5.75], [2.549, 0.002, 7.016], [5.104, 3.62, 7.014], [1.271, 0.908, 7.006], [5.108, 0.001, 7.024], [2.553, 3.608, 7.027], [1.271, 4.505, 7.02], [3.83, 4.509, 7.028], [3.831, 0.904, 7.035], [2.551, 6.291, 8.273], [5.113, 6.314, 8.296], [3.821, 5.429, 8.302], [1.292, 1.815, 8.298], [1.268, 5.413, 8.31], [2.558, 2.706, 8.318], [3.829, 1.806, 8.333], [5.102, 2.71, 8.353], [5.1, 3.813, 9.418], [1.328, 0.881, 9.486], [2.525, 7.186, 9.499], [0.085, 0.034, 9.559], [2.499, 3.656, 9.572], [1.244, 4.529, 9.6], [3.852, 0.843, 9.621], [3.814, 4.518, 9.629], [3.894, 6.254, 11.008], [2.428, 1.595, 11.033], [1.299, 6.175, 11.51], [3.102, 3.777, 11.675], [4.696, 1.354, 11.69], [1.297, 2.624, 12.368], [4.753, 4.981, 12.392], [2.97, 0.144, 12.46], [4.825, 3.268, 12.679], [1.376, 0.838, 12.718], [3.053, 5.607, 12.766], [1.37, 4.43, 13.509], [4.775, 6.849, 13.517], [3.096, 2.048, 13.544], [0.478, 1.997, 14.311], [2.168, 6.82, 14.327], [3.894, 4.406, 14.339], [3.854, 0.771, 15.113], [0.449, 5.588, 15.109], [2.146, 3.178, 15.116], [3.934, 6.25, 15.461], [0.525, 3.838, 15.46], [2.23, 1.435, 15.464], [2.203, 5.016, 16.236], [3.903, 2.612, 16.256], [0.495, 0.213, 16.245], [1.305, 2.582, 17.035], [3.01, 0.175, 17.03], [4.71, 4.996, 17.028], [4.681, 1.355, 17.819], [1.27, 6.178, 17.808], [2.977, 3.766, 17.817], [4.761, 6.834, 18.169], [1.352, 4.429, 18.163], [3.057, 2.018, 18.172], [3.012, 5.626, 18.941], [4.752, 3.188, 18.946], [1.329, 0.796, 18.966]]}}], "notes_on_the_results": {"notes": ["the search could add or remove atoms at the chemical potentials given, as if from a reservoir, and the interface energy includes what that gained; had the two crystals been their only source, with pure elements left over, the same cells would give 5.58 J/m², or less if those elements reacted in turn"]}, "run_times": ["structure search with the learned potential PET-MAD (181 atoms): 1,232 s on 16 vCPUs (AMD EPYC).", "r²SCAN relaxation in our DFT code (181 atoms): 423 s on 16 vCPUs (Intel Xeon).", "r²SCAN single point in our DFT code (181 atoms): 1,630 s on 16 vCPUs (Intel Xeon)."]}